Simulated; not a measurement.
{"formula": "BaMg3Zn", "space_group": "P2_1/m", "property": "electric field gradients and quadrupole couplings", "method": {"name": "r²SCAN", "program": "dft", "known_error": "In our tests on 74 crystals, 83 quadrupole couplings of various elements lay typically 10% from the measured ones, and within 25% four times in five, though small ones can be far off."}, "notes": ["The gradients are for atoms at rest. Vzz is the tensor's principal value of largest size. A coupling is the size of eQVzz/h, for the isotope's tabulated quadrupole moment Q (Stone, IAEA, INDC(NDS)-0833, 2021). A site's number counts its element's sites in the structure's order."], "caution": "Some of these results are doubtful; see the notes after them.", "structure": {"cell": {"a": 5.916, "b": 7.422, "c": 6.598, "beta": 103.06}, "sites": [["Ba", "2e", 0.1919, 0.25, 0.2207], ["Mg", "2e", 0.8009, 0.25, 0.6212], ["Mg", "4f", 0.3098, 0.0363, 0.7345], ["Zn", "2e", 0.6459, 0.25, 0.9756]], "relaxed_in": "r²SCAN", "starting_structure": "a calculated one from the Alexandria database"}, "values": {"sites": {"Ba": {"Vzz_1e21_V_per_m2": -1.04, "asymmetry": 0.75, "isotope": "137Ba", "quadrupole_coupling_size_MHz": 5.93, "highest_NQR_line_MHz": 3.23}, "Mg1": {"Vzz_1e21_V_per_m2": -0.57, "asymmetry": 0.28, "isotope": "25Mg", "quadrupole_coupling_size_MHz": 2.74, "highest_NQR_line_MHz": 0.81}, "Mg2": {"Vzz_1e21_V_per_m2": 1.03, "asymmetry": 0.93, "isotope": "25Mg", "quadrupole_coupling_size_MHz": 4.97, "highest_NQR_line_MHz": 1.33}, "Zn": {"Vzz_1e21_V_per_m2": 2.62, "asymmetry": 0.13, "Vzz_axis": "at 72° to its shortest bond (to Mg)", "isotope": "67Zn", "quadrupole_coupling_size_MHz": 7.74, "highest_NQR_line_MHz": 2.31}}}, "ground_state": {"method": "r²SCAN", "program": "dft", "energy_above_hull_meV_per_atom": 62, "magnetic_order": "none"}, "notes_on_the_results": {"notes": ["At Ba, Mg1 and Mg2, a coarser mesh of k-points may change the gradient by up to a quarter, or by 0.04 × 10²¹ V/m² where it is small.", "Where the asymmetry is near 1, Vzz's sign and axis say little."]}, "run_times": {"this_property": ["r²SCAN single point with electric field gradients, 2 runs (10 atoms): 22 s (672 k-points) and 37 s (1,456 k-points) on 16 vCPUs (AMD EPYC)."]}}